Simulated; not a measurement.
{"formula": "La5Co2Sn", "space_group": "I4/mcm", "property": "magnetic ground state among collinear orders", "method": {"name": "r²SCAN", "program": "dft", "known_error": "On metals of V to Ni other than oxides and halides in our tests, it told rightly whether a magnet has a net moment or is an antiferromagnet in 82 of 96, made strong magnets' net moments 14% too large on average, and gave moments to 13 of 22 that have no magnetic order. Its competing phases and elements may have used any of our builds. Put on one zero, their energies agreed within 0.13 meV per atom in nine of ten, but about one magnetic run in fifty ended in another state."}, "notes": ["The moments are spins alone, and a site's is that within a sphere whose radius is about 0.4 of its atom's shortest bond.", "A label such as La2 counts that element's sites, in the structure's order.", "The values with spin–orbit coupling rest on a further run, with no atom moved and the spins started along c. All the others leave it out.", "r²SCAN puts the magnetic metals Cr, Fe and Co too low in energy beside many of their compounds, so one that has been made can seem unstable, most of all where that element is among its competing phases.", "Plain r²SCAN's moments in the antiferromagnetic metals that we tested were about right where the measured ones are large, but 1 to 2 μB too high where those are about 2 μB or less. Plain r²SCAN also gives moments, small or large, to many metals that have no magnetic order."], "caution": "Some of these results are doubtful; see the notes after them.", "values": {"magnetic_order": "antiferromagnetic", "kind_of_order_is_decided_in_this_method": true, "net_moment_μB_per_formula_unit": 0.0, "site_moments_μB": {"La2": [0.05, -0.05], "Co": [1.16, -1.16]}, "with_spin_orbit": {"sizes_of_spin_moments_μB": {"Co": 1.15}}, "without_it_on_the_same_k_points": {"sizes_of_spin_moments_μB": {"Co": 1.16}}, "list_of_orders": [{"order": "spins opposed in none of the Co–Co pairs at 3.24 Å, half at 4.35 Å, all at 7.39 Å and half at 7.43 Å", "energy_meV_per_magnetic_atom": -68}, {"order": "the ground state's order (spins opposed in none of the Co–Co pairs at 3.24 Å, all at 4.35 Å, none at 7.39 Å and all at 7.43 Å)", "energy_meV_per_magnetic_atom": -67}, {"order": "spins opposed in none of the Co–Co pairs at 3.24 Å, all at 4.35 Å, all at 7.39 Å and none at 7.43 Å", "energy_meV_per_magnetic_atom": -45}, {"order": "spins opposed in none of the Co–Co pairs at 3.24 Å, half at 4.35 Å, none at 7.39 Å and half at 7.43 Å", "energy_meV_per_magnetic_atom": -42}, {"order": "spins opposed in all of the Co–Co pairs at 3.24 Å, half at 4.35 Å, half at 7.39 Å and all at 7.43 Å (0.9 μB on Co)", "energy_meV_per_magnetic_atom": -6.1}, {"order": "parallel spins on Co (0.7 μB on Co)", "energy_meV_per_magnetic_atom": 0}]}, "structure": {"cell": {"a": 8.064, "c": 13.96}, "sites": [["La", "4c", 0, 0, 0], ["La", "16l", 0.1584, 0.6584, 0.1332], ["Co", "8h", 0.3584, 0.8584, 0], ["Sn", "4a", 0, 0, 0.25]], "relaxed_in": "r²SCAN", "starting_structure": "a calculated one from the Alexandria database"}, "ground_state": {"method": "r²SCAN", "program": "dft", "energy_above_hull_meV_per_atom": 73}, "notes_on_the_results": {"notes": ["By their coarse meshes of k-points, the list's energies can be several meV off.", "Spins are parallel out to 3.23 Å, and opposed in all of the Co–Co pairs at 4.39 Å and in none at 6.21 Å. The spins form (100) layers 1.8 to 2.3 Å apart, two up and two down.", "This is the lowest state found from 11 collinear starts. The list's distances and energies, per Co, are from rougher runs with fewer k-points, on the structure relaxed from parallel spins. With the two compared states relaxed and with the full k-points, this state lies 74 meV per Co below the state whose large Co spins are parallel. The order that is lowest in the list ends 0.6 meV per Co above this one. The list leaves out further states, from −3.0 up."]}}